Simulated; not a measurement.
{"formula": "Ba2LaSbO6", "space_group": "Fm-3m", "property": "electric field gradients and quadrupole couplings", "method": {"name": "r²SCAN", "program": "dft", "known_error": "In our tests on 74 crystals, 83 quadrupole couplings of various elements lay typically 10% from the measured ones, and within 25% four times in five, though small ones can be far off."}, "notes": ["The gradients are for atoms at rest. Vzz is the tensor's principal value of largest size. A coupling is the size of eQVzz/h, for the isotope's tabulated quadrupole moment Q (Stone, IAEA, INDC(NDS)-0833, 2021).", "Spin–orbit coupling is left out, which can move the gradients at and beside Sb. In our tests it moved some heavy elements' by next to nothing, and Bi's in Bi₂Se₃ by over half.", "The remaining notes are on the crystal's structure and ground state.", "The gap in r²SCAN is typically 20 to 30% too narrow, by our tests."], "caution": "The crystal's structure or ground state is in some doubt; see the notes after the results.", "structure": {"cell": {"a": 8.667}, "sites": [["Ba", "8c", 0.25, 0.25, 0.25], ["La", "4a", 0, 0, 0], ["Sb", "4b", 0.5, 0.5, 0.5], ["O", "24e", 0.2705, 0, 0]], "relaxed_in": "r²SCAN", "starting_structure": "a calculated one from the Open Quantum Materials Database"}, "values": {"sites": {"Ba": {"Vzz_1e21_V_per_m2": 0.0}, "La": {"Vzz_1e21_V_per_m2": 0.0}, "Sb": {"Vzz_1e21_V_per_m2": 0.0}, "O": {"Vzz_1e21_V_per_m2": 5.38, "asymmetry": 0.0, "Vzz_axis": "along ⟨100⟩ (towards a neighbouring Sb)", "isotope": "17O", "quadrupole_coupling_size_MHz": 3.33, "highest_NQR_line_MHz": 0.998}}}, "ground_state": {"method": "r²SCAN", "program": "dft", "energy_above_hull_meV_per_atom": 9, "magnetic_order": "none"}, "notes_on_the_results": {"notes": ["Among the atoms of O, Vzz lies along 3 different directions.", "By Löwdin's projections, O's p orbital along the axis of Vzz holds 1.55 electrons, and the two across it 1.74 each on average. These counts move charge from anions to cations, so they compare only between sites with like neighbours, and to about 0.03 electron. In our tests an imbalance of under 0.2 electron followed the gradient poorly.", "The remaining notes are on the crystal's structure and ground state.", "The crystal lies 9 meV per atom above another structure of this formula, one from the Materials Project in space group R-3."]}, "run_times": {"this_property": ["r²SCAN single point with electric field gradients (10 atoms, 6×6×6 k-mesh): 6 s on 4 vCPUs (AMD EPYC).", "r²SCAN single point (10 atoms, 6×6×6 k-mesh): 6 s on 4 vCPUs (AMD EPYC).", "Together these used 48 vCPU-seconds."]}}